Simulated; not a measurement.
{"formula": "Rb3Au3Bi2", "space_group": "R-3m", "property": "orbital make-up of the electronic states", "method": {"name": "r²SCAN+rVV10, with Löwdin's projections of the states", "program": "our DFT code", "known_error": "In our tests on 61 crystals, our DFT code and VASP agreed within 0.05 eV on a centre and 1 point on a share nine times in ten, but another choice of orbitals often changes a share by 10 to 60% of itself, and typically moves a centre by 0.1 eV, or by 0.3 for an early metal's d and 0.7 for a metal's p."}, "notes": ["Our DFT code projects the states on free atoms' orbitals, made orthogonal by Löwdin's method, and our own script averages over energy, so counts and shares are approximate.", "A shell's centre is the mean energy of the middle 80% of its filled states, over all its element's atoms, and its marks are the means around their 10% and 90% points. Its count includes its share of the bonds, so a formally empty shell has one too.", "Energies are from the valence-band top, and states are counted down to −12 eV, or −17 for Rb 4p, Bi 6s and Bi 6p. A shell may have gaps between its marks, so its centre is a mean and needn't be a level. Weight in a distant band can pull a mark far out, and the centre too.", "The shares of the highest filled and the lowest empty state are means over any states that are degenerate with them. Those within 0.3 eV can differ, since a flatter band nearby can outweigh that state.", "These states are calculated without spin–orbit coupling, which would split Au 5d, Bi 6p and Rb 4p.", "The remaining notes are on the crystal's structure and ground state.", "Without spin–orbit coupling, the gap in r²SCAN+rVV10 of a compound of Pb, Bi or Po can be far wider than the real one, as it is in PbTe and Bi₂Te₃.", "With spin–orbit coupling a gap in r²SCAN+rVV10 is usually too narrow, so it needn't be nearer the real one than the gap without."], "caution": "Some of these results are doubtful; see the notes after them.", "structure": {"cell": {"a": 6.427, "c": 22.165}, "sites": [["Rb", "3a", 0, 0, 0], ["Rb", "6c", 0, 0, 0.4219], ["Au", "9d", 0.5, 0, 0.5], ["Bi", "6c", 0, 0, 0.2586]], "relaxed_in": "r²SCAN+rVV10", "starting_structure": "a calculated one, made by putting other elements into a structure from the Materials Project or the Crystallography Open Database and relaxing it with the learned potential PET-OMat"}, "values": {"filled_shells": {"Rb 4p": {"electrons_per_atom": 6.0, "centre_eV": -11.93, "lower_mark_eV": -12.2, "upper_mark_eV": -11.6}, "Au 5d": {"electrons_per_atom": 9.8, "centre_eV": -3.47, "lower_mark_eV": -4.4, "upper_mark_eV": -2.4}, "Bi 6s": {"electrons_per_atom": 1.8, "centre_eV": -10.33, "lower_mark_eV": -11.3, "upper_mark_eV": -6.6}, "Bi 6p": {"electrons_per_atom": 4.1, "centre_eV": -1.63, "lower_mark_eV": -4.5, "upper_mark_eV": -0.3}}, "shares_within_0.3_eV_of_the_valence_band_top_percent": {"Bi 6p": 80, "Au 5d": 12, "the rest": 8}, "shares_within_0.3_eV_of_the_conduction_band_bottom_percent": {"Bi 6p": 9, "Bi 6s": 4, "Au 5d": 1, "the rest": 85}, "shares_of_the_highest_filled_state_percent": {"Bi 6p": 84, "Au 5d": 11, "the rest": 5}, "shares_of_the_lowest_empty_state_percent": {"Bi 6p": 13, "Bi 6s": 5, "the rest": 82}}, "ground_state": {"method": "r²SCAN+rVV10", "program": "our DFT code", "energy_above_hull_meV_per_atom": 0, "magnetic_order": "none"}, "notes_on_the_results": {"notes": ["The highest energy at which Rb 4p holds most of the states is −11.56 eV, and the next band begins 0.50 eV above that.", "The rest of the states lies in shells that aren't named, such as most elements' outer s, or in no orbital, as between the atoms. At the conduction-band bottom it is so large that the named shells are a poor description. Most metals' empty p shells aren't projected on, so their neighbours' counts and shares take in part of that weight."]}, "run_times": {"this_property": ["Our DFT code, r²SCAN+rVV10 single point with density of states (8 atoms, 5×5×5 k-mesh, 11×11×11 k-mesh for the density of states): 13 s on 16 vCPUs (AMD EPYC)."]}}